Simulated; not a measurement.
{"formula": "SrCa2Te3", "space_group": "Immm", "property": "point defect", "of": {"defect": "Li on Ca's site"}, "method": {"name": "HSE06 supercell at one k-point, with the atoms held where r²SCAN+rVV10 left them after a search in PBEsol, and corrected for its size", "program": "VASP 6.6.1, with our DFT code for the band gap and the permittivities, and pydefect 0.10.1 for the correction", "known_error": "Only two deep acceptors' levels were checked, which were 0.06 and 0.13 eV deeper than measured; it binds localised holes less deeply than our study in r²SCAN, by up to 2 eV in the widest gaps."}, "notes": ["Charges from +3 to −1 were calculated, in a supercell of 48 atoms whose images lie 11.2 Å apart. There, at one mean-value k-point, away from Γ, VASP relaxed 16 defect structures with PBEsol, and then, with r²SCAN+rVV10, the best at each charge that the defect held. A relaxation stops, often at its first step in the second functional, once it is predicted to gain under 4 meV more in the first or 8 meV in the second, and that gain is counted. One that runs out of steps may have up to 50 meV left. The size correction (after Kumagai and Oba) uses a static permittivity of 11.0 to 11.6 by axis.", "Only the nearest neighbours are listed, so longer bonds may be left out.", "A shallow level's depth isn't the hybrid's own, since the model takes its mass and permittivity from the study in r²SCAN.", "The remaining notes are on the crystal's structure and ground state.", "The gap in r²SCAN+rVV10 is typically 20 to 30% too narrow, by our tests.", "With spin–orbit coupling a gap in r²SCAN+rVV10 is usually too narrow, so it needn't be nearer the real one than the gap without."], "structure": {"cell": {"a": 4.561, "b": 6.472, "c": 13.688}, "sites": [["Sr", "2a", 0, 0, 0], ["Ca", "4i", 0, 0, 0.3345], ["Te", "2d", 0.5, 0, 0.5], ["Te", "4j", 0.5, 0, 0.1738]], "relaxed_in": "r²SCAN+rVV10", "starting_structure": "a calculated one from the Alexandria database"}, "values": {"host_band_gap_eV": 2.33, "stable_charges": [0, -1], "further_charges_may_be_stable": true, "transition_levels": [{"charges": "0/-1", "above_valence_band_eV": 0.05, "below_conduction_band_eV": 2.28, "kind": "shallow acceptor"}]}, "ground_state": {"method": "r²SCAN+rVV10", "program": "our DFT code", "energy_above_hull_meV_per_atom": 11, "magnetic_order": "none"}, "notes_on_the_results": {"notes": ["VASP then ran HSE06 on three of the defect's structures and on the perfect cell, with the atoms held. Those are the states that were stable in r²SCAN or might become so, and the hybrid hasn't tested any other charge. The valence-band top is the perfect cell's highest level, moved by r²SCAN's step from its k-point to the true top, and the gap of 2.3 eV is HSE06's by our DFT code. These values leave out spin–orbit coupling, which narrows the ground state's gap by 0.27 eV.", "As the Fermi level rises through the gap, the defect's charge goes from 0 to −1. (0/−1) is shallow: no deeper state of its hole was found, and a hydrogen-like model with a calculated band mass of 0.48 free-electron masses binds it by roughly 0.052 eV. No positive state was found to be stable in the gap (but no starting structure put a second hole into the first one's distortion).", "Counting from the valence-band top, the study from r²SCAN+rVV10's energies, in the same gap, has (0/−1) at 0.19 eV. That study's energy at a charge of 0 isn't plain r²SCAN's, whose self-interaction tends to spread a carrier. The trapped hole's energy is taken from its orbital, as calculated in the same structure without that carrier.", "At a charge of −1, it has 6 Te at 3.05 to 3.44 Å, where Ca had 6 Te at 3.17 to 3.24 Å."]}, "run_times": {"this_property": ["Our DFT code, r²SCAN single point, 2 runs (6 atoms): 6 s (48 k-points) and 11 s (192 k-points) on 4 vCPUs (AMD EPYC).", "Our DFT code, r²SCAN single point with band energies, 3 runs (6 atoms, 48 k-points): from 11 s (bands at 18 k-points) to 15 s (bands at 38 k-points) on 4 vCPUs (AMD EPYC), summing to 39 s.", "Our DFT code, HSE06 single point with band energies (6 atoms, 48 k-points, bands at 2 k-points): 47 s on 16 vCPUs (Intel Xeon).", "Our DFT code, r²SCAN single point with band energies (6 atoms, 135 k-points, bands at 4 k-points): 7 s on 4 vCPUs (Intel Xeon).", "Our DFT code, r²SCAN DFPT Γ-point phonons, permittivity and Born charges with their ground state (6 atoms, 72 k-points, further k-points of its own for the field's response): 32 s on 16 vCPUs (Intel Xeon).", "pydefect, finite-size charge corrections, 27 runs: 1 to 4 s each on 4 vCPUs (AMD EPYC), summing to 73 s.", "Its runs, timed or not, include those on the perfect crystal, and the semilocal search for the defect's structures."]}}